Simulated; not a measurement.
{"formula": "Ru4AlGe3", "space_group": "P4/mmm", "property": "Bader charges", "method": {"name": "r²SCAN, with Bader's analysis of the density", "program": "our DFT code", "known_error": "In our tests on over 100 crystals, our DFT code's and VASP's mean charges of an element differed by 0.01 e in the median, and by about 0.3 e at most, in perchlorates, where our DFT code's match a calculation with all the electrons."}, "notes": ["Sites are numbered by element in the order of the structure's list, and are given only where an element's atoms differ by 0.05 e or more.", "A Bader charge is not an oxidation state: in a salt it's usually smaller, and in an alloy it also counts how the atoms share the space.", "Our own script averages the atoms' charges, and gives any maximum of the density on a bond between two like atoms of a non-metal or metalloid to those atoms.", "Electrons between the atoms, as in an electride, count as an atom's unless the density has a maximum there."], "structure": {"cell": {"a": 3.001, "c": 11.982}, "sites": [["Ru", "2g", 0, 0, 0.1278], ["Ru", "2g", 0, 0, 0.3752], ["Al", "1c", 0.5, 0.5, 0], ["Ge", "1d", 0.5, 0.5, 0.5], ["Ge", "2h", 0.5, 0.5, 0.2447]], "relaxed_in": "r²SCAN", "starting_structure": "a calculated one from the Alexandria database"}, "values": {"mean_charges_e": {"Ru": -0.8, "Al": 2.05, "Ge": 0.39}, "charges_of_unlike_sites_e": {"Ru1": -1.24, "Ru2": -0.37}, "mean_basin_volumes_Å3": {"Ru": 16.7, "Al": 5.2, "Ge": 11.9}}, "ground_state": {"method": "r²SCAN", "program": "our DFT code", "energy_above_hull_meV_per_atom": 20, "magnetic_order": "none"}, "run_times": {"this_property": ["Our DFT code, r²SCAN single point with Bader charges (8 atoms, 864 k-points): 25 s on 4 vCPUs (AMD EPYC)."]}}